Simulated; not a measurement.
{"formula": "(NO2)SbF6", "space_group": "Cmmm", "property": "Mössbauer parameters", "of": {"nucleus": "121Sb"}, "method": {"name": "r²SCAN+rVV10", "program": "dft", "known_error": "In our tests its isomer shifts missed 16 measured ones by 0.5 mm/s on average, and its quadrupole couplings missed 83 measured ones of various elements, three of them Sb's, by 10% in the median."}, "notes": ["The parameters are for atoms at rest. Velocities are for the γ ray of 37.13 keV. The coupling is eQVzz, for the ground level's tabulated quadrupole moment Q of −543 mb (Stone, IAEA, INDC(NDS)-0833, 2021).", "The isomer shift is against InSb, from the density at the nucleus by a straight line that is fitted to the measured shifts of 16 sites. In our tests that line put InSb itself at +0.47 mm/s, and not at zero. How well it ranks similar crystals hasn't been tested.", "Spin–orbit coupling is left out, which can move the gradients at and beside Sb. In our tests it moved some heavy elements' by next to nothing, and Bi's in Bi₂Se₃ by over half.", "The remaining notes are on the crystal's structure and ground state.", "In a crystal of molecules, the gap in r²SCAN+rVV10 was typically 35 to 45% narrower than by G₀W₀ in our tests."], "values": {"sites": {"Sb": {"isomer_shift_mm_per_s": 10.09, "quadrupole_coupling_mm_per_s": 1.49, "Vzz_1e21_V_per_m2": -3.39, "asymmetry": 0.69, "Vzz_axis": "along b (towards a neighbouring F)"}}}, "structure": {"cell": {"a": 6.795, "b": 6.857, "c": 5.547}, "sites": [["Sb", "2a", 0, 0, 0], ["N", "2c", 0.5, 0, 0.5], ["O", "4j", 0, 0.3375, 0.5], ["F", "4i", 0, 0.2749, 0], ["F", "8o", 0.1938, 0, 0.2462]], "relaxed_in": "r²SCAN+rVV10", "starting_structure": "a calculated one from the Materials Project"}, "ground_state": {"method": "r²SCAN+rVV10", "program": "dft", "energy_above_hull_meV_per_atom": 0, "magnetic_order": "none"}, "notes_on_the_results": {"notes": ["By Löwdin's projections, Sb's valence shell holds 0.87 s and 1.46 p electrons, of which the p orbital along the axis of Vzz holds 0.49 electrons, and the two across it 0.49 each on average. These counts move charge from anions to cations, so they compare only between sites with like neighbours, and to about 0.03 electron. In our tests an imbalance of under 0.2 electron followed the gradient poorly. In a few test crystals an s electron was worth about −19 mm/s of shift, and a p electron +1."]}, "run_times": {"this_property": ["r²SCAN+rVV10 single point with electric field gradients (10 atoms, 288 k-points): 15 s on 4 vCPUs (AMD EPYC).", "r²SCAN+rVV10 single point (10 atoms, 288 k-points): 19 s on 4 vCPUs (AMD EPYC).", "Together these used 2.3 vCPU-minutes."]}}